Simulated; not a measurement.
{"formula": "Mn2Ti2O5Br2", "space_group": "I4/mmm", "property": "effective masses", "method": {"name": "r²SCAN+U+rVV10 without spin–orbit coupling or phonons, as the bare bands' conductivity masses, averaged over each edge's carriers at 300 K", "program": "The DFT code and BoltzTraP2 26.3.1", "known_error": "We have no test on magnets, whose masses depend strongly on the functional and the U."}, "notes": ["A carrier's mass is the harmonic mean over directions.", "The distance to the next band is the least at one k-point, among the states within 0.1 eV of the edge.", "The masses are averaged over magnetic domains.", "The moments are held in their order, which a real crystal may have lost at 300 K. Another order, even of nearly the same energy, can halve or double a heavy mass.", "Values are capped at 50 mₑ. A heavier mass is only rough, and the interpolation's noise can make it far too light.", "These masses can depend strongly on the U, and with the same U two codes differed by a quarter in one of our tests. Real carriers in such a crystal may hop as small polarons, which are left out.", "The remaining notes are on the crystal's structure and ground state.", "In our tests on oxides of divalent Mn or Ni, the gap in r²SCAN with a U was mostly too narrow, by up to 1.8 eV.", "r²SCAN+U+rVV10 can choose the wrong magnetic order, or give one to a crystal that really has none."], "structure": {"cell": {"a": 3.679, "c": 25.834}, "sites": [["Mn", "4e", 0, 0, 0.3591], ["Ti", "4e", 0, 0, 0.0696], ["O", "2a", 0, 0, 0], ["O", "8g", 0, 0.5, 0.091], ["Br", "4e", 0, 0, 0.194]], "relaxed_in": "r²SCAN+U+rVV10 (U = 1.7 eV on Mn and 1.4 eV on Ti)", "starting_structure": "a calculated one from the Alexandria database"}, "values": {"electron_mass_mₑ": 1.0, "electron_masses_by_direction_mₑ": {"in the ab plane": 0.68, "along c": "over 50"}, "electron_density_of_states_mass_mₑ": 2.1, "effective_density_of_conduction_states_at_300_K_per_cm3": 7.8e+19, "distance_to_the_next_conduction_band_of_its_spin_eV": 0.02, "hole_mass_mₑ": 2.6, "hole_masses_by_direction_mₑ": {"in the ab plane": 1.7, "along c": "over 50"}, "hole_density_of_states_mass_mₑ": 6.8, "effective_density_of_valence_states_at_300_K_per_cm3": 4.5e+20, "distance_to_the_next_valence_band_of_its_spin_eV": 0.0}, "ground_state": {"method": "r²SCAN+U+rVV10", "program": "dft", "energy_above_hull_meV_per_atom": 102, "magnetic_order": "antiferromagnetic"}, "notes_on_the_results": {"notes": ["Electrons: 0.68 mₑ in the ab plane and over 24000 along c, with a harmonic mean of 1.02. Their density-of-states mass, with all bands and valleys, is 2.13 mₑ. At the edge's own wavevector, the next band of its spin lies 0.02 eV higher. Among the states within 0.1 eV of the edge, that vertical distance is no smaller.", "Holes: 1.71 mₑ in the ab plane and 230 along c, with a harmonic mean of 2.56. Their density-of-states mass, with all bands and valleys, is 6.83 mₑ. At the edge's own wavevector, the next band of its spin lies 0.05 eV lower. Among the states within 0.1 eV of the edge, that vertical distance falls to zero.", "The magnetic cell is twice as large as the crystal's primitive cell. That folds the bands, so the next band can be the same one, brought from another wavevector."]}, "run_times": {"this_property": ["r²SCAN+U+rVV10 single point with band energies, 5 runs (22 atoms, 100 k-points, spin-polarised): from 31 s (bands at 59 k-points) to 2.0 min (bands at 320 k-points) on 16 vCPUs (Intel Xeon), summing to 7.0 min.", "BoltzTraP2, band interpolation and Boltzmann transport (22 atoms, 18 bands, 574 irreducible k-points): 9 s on 4 vCPUs (Intel Xeon).", "Together these used 1.9 vCPU-hours."]}}